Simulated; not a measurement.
{"material": "Pnnm Pd₂B(101) on Pnnm CuSe₂(010)", "family": "joints between two conductors", "design": {"substrate": "CuSe2", "film": "Pd2B", "fit": 1}, "method": "One abrupt interface between two stoichiometric slabs in vacuum, at 0 K, with the film strained to the substrate. Indices are on the axes of each space group's standard setting. Each crystal was relaxed beforehand in r²SCAN+rVV10 in VASP. The learned potential PET-MAD ranked its faces and endings, and with D3 chose the arrangement, and but for magnetic metals and some other magnets set the film's thinning and inner displacements and each slab's far face, which DFT holds as they are. r²SCAN+rVV10 in our DFT code (PAW, 480 eV, dipole correction) relaxed up to 6 Å on each side of the interface, and the same atoms of each slab alone, for up to three pairs of endings. The values are those of the pair with the highest work of separation less the cost of its two cuts, which is the potential's less what the bare slabs gain in DFT.", "check_against_measurements": {"summary": "The works were compared with published values for 30 pairs. The 6 pairs of solid elements, whose values rest on estimated surface energies, were 0.27 J/m² off (root mean square), but the 24 of a metal on a carbide, nitride or boride, mostly measured as liquid drops and then raised by 28% (the median by which the solid metals' calculated surface energies exceed their liquids' measured surface tensions), were 1.3 J/m² too high on average, and their differences hardly beat predicting none (1.15 against 1.26 J/m²). The work functions of 41 faces, nearly all of elements, were 0.31 eV off, and 0.11 eV too low on average. Works between other compounds, and the distance, are unchecked. About a fifth of the library was added after this comparison: most of its magnets, ordered alloys and semimetals, every crystal of over 24 atoms, and those with Pr, Nd or a noble gas.", "properties": {"work of separation": {"bar": "missed, with an error in a change of 1.18 J/m², against a bar of 0.45 and 1.44 for predicting no change", "least_change_taken_as_resolved": "1.45 J/m²"}, "contact potential": {"bar": "missed, with an error in a change of 0.41 eV, against a bar of 0.30 and 0.82 for predicting no change", "least_change_taken_as_resolved": "0.45 eV"}}}, "warnings": ["Nothing tests how far the two crystals would react in time, or whether this interface could be grown. Other faces, endings or oxygen contents can give very different values."], "substrate": {"formula": "CuSe2", "space_group": "Pnnm", "lattice_lengths_A": [5.006, 6.195, 3.737], "face": "(010)", "cells_in_the_ending": 1, "outer_planes_before_relaxing": "Se, Cu at 0.7 Å, Se at 1.4 Å", "on_the_relaxed_bare_face": "each element's outermost atom lies at a depth of 0.0 Å for Se and 0.9 Å for Cu", "bare_work_function_eV": 5.21}, "film": {"formula": "Pd2B", "space_group": "Pnnm", "lattice_lengths_A": [4.702, 5.133, 3.137], "face": "(101)", "cells_in_the_ending": 1, "outer_planes_before_relaxing": "Pd₂, B₂ at 0.7 Å, Pd₂ at 1.3 Å, Pd₂ at 2.6 Å", "on_the_relaxed_bare_face": "each element's outermost atom lies at a depth of 0.0 Å for Pd and 0.4 Å for B", "note": "The lattice lengths are the unstrained crystal's, and the bare levels the strained film's.", "bare_work_function_eV": 5.14}, "fit": "2 cells of Pd₂B(101) on 3 of CuSe₂(010), with [010] along [100], in 56.1 Å² and 96 atoms; the film is strained by −0.8% and −2.5% in the plane and +2.2% along its normal", "values": {"work_of_separation_J_per_m2": 1.34, "shortest_distance_across_A": 2.09, "contact_potential_eV": -0.07}, "standard_errors": {}, "definitions": {"work_of_separation_J_per_m2": "The energy to part the interface into two relaxed slabs, with the film still strained.", "shortest_distance_across_A": "The shortest distance between an atom of the substrate and one of the film.", "contact_potential_eV": "The film's work function less the substrate's, on the bare faces that join."}, "search": ["the learned potential PET-MAD, with D3's dispersion, relaxed 32 placings, and has a work of separation of 1.36 J/m² for this one", "CuSe₂ ends, before relaxing and in one cell of its face, in Se, Cu at 0.7 Å, Se at 1.4 Å", "Pd₂B ends, before relaxing and in one cell of its face, in Pd₂, B₂ at 0.7 Å, Pd₂ at 1.3 Å, Pd₂ at 2.6 Å"], "other_endings": [], "bonding": "shortest distance across 2.09 Å (B–Se, the film's atom first); contacts within 1.17 times their covalent radii and 0.7 Å of both atoms' shortest: B–Se 3.6 per nm² at 2.09–2.11 Å, Pd–Se 12.5 per nm² at 2.55–2.93 Å, Pd–Cu 7.1 per nm² at 2.68–3.11 Å", "structure": {"cell_A": [[0.0, 5.006, 0.0], [-11.211, 0.0, 0.0], [0.0, 0.0, 38.4]], "symbols": "Se Cu Se Se Cu Se Se Cu Se Se Cu Se Se Cu Se Se Cu Se Se Cu Se Se Cu Se Se Cu Se Se Cu Se Se Cu Se Se Cu Se Pd Pd B B Pd Pd Pd Pd B B Pd Pd Pd Pd B B Pd Pd Pd Pd B B Pd Pd Pd Pd B B Pd Pd Pd Pd B B Pd Pd Pd Pd B B Pd Pd Pd Pd B B Pd Pd Pd Pd B B Pd Pd Pd Pd B B Pd Pd", "substrate_atoms": 36, "positions_from_the_learned_potential_A": [[-7.48, 3.91, 7.18], [-5.61, 2.55, 8.09], [-7.48, 0.89, 8.45], [-5.61, 3.47, 10.37], [-7.48, 0.02, 11.0], [-5.61, 1.56, 11.73], [-7.49, 4.05, 13.38], [-5.59, 2.54, 14.09], [-7.47, 0.9, 14.8], [-5.6, 3.3, 16.44], [-7.44, 4.72, 16.96], [-5.62, 0.85, 18.35], [-3.75, 3.91, 7.18], [-1.88, 2.55, 8.09], [-3.74, 0.89, 8.45], [-1.87, 3.47, 10.37], [-3.74, 0.02, 11.0], [-1.87, 1.56, 11.73], [-3.71, 4.12, 13.39], [-1.87, 2.5, 14.14], [-3.74, 0.97, 14.83], [-1.85, 3.37, 16.5], [-3.78, 4.72, 17.03], [-2.05, 1.2, 18.11], [-0.01, 3.91, 7.18], [-9.35, 2.55, 8.09], [-0.01, 0.89, 8.45], [-9.35, 3.47, 10.37], [-0.01, 0.02, 11.0], [-9.35, 1.56, 11.73], [-11.2, 4.02, 13.42], [-9.35, 2.44, 14.11], [-0.02, 0.85, 14.86], [-9.32, 3.14, 16.54], [-11.17, 4.69, 17.12], [-9.31, 1.06, 17.88], [-5.01, 1.55, 31.22], [-2.21, 0.47, 31.22], [-4.09, 4.75, 30.82], [-1.29, 2.27, 30.81], [-3.05, 3.05, 30.08], [-0.25, 3.97, 30.08], [-1.1, 1.53, 28.75], [-3.9, 0.49, 28.76], [-0.14, 4.78, 28.1], [-2.94, 2.25, 28.1], [-4.76, 3.02, 27.41], [-1.95, 4.01, 27.41], [-2.8, 1.51, 26.12], [-11.2, 0.51, 26.13], [-1.83, 4.77, 25.44], [-4.63, 2.26, 25.44], [-0.85, 3.02, 24.75], [-3.67, 4.02, 24.75], [-4.48, 1.52, 23.46], [-1.71, 0.51, 23.46], [-3.54, 4.73, 22.77], [-0.78, 2.27, 22.77], [-2.55, 3.02, 21.97], [-10.97, 4.01, 22.12], [-0.57, 1.49, 20.8], [-3.41, 0.53, 20.84], [-5.19, 4.75, 20.04], [-2.37, 2.2, 19.9], [-4.23, 3.02, 19.41], [-1.44, 4.08, 19.44], [-10.62, 1.55, 31.22], [-7.82, 0.47, 31.22], [-9.7, 4.75, 30.82], [-6.89, 2.27, 30.81], [-8.66, 3.05, 30.08], [-5.85, 3.97, 30.08], [-6.7, 1.53, 28.75], [-9.5, 0.49, 28.76], [-5.74, 4.78, 28.1], [-8.55, 2.25, 28.1], [-10.36, 3.02, 27.41], [-7.56, 4.01, 27.41], [-8.41, 1.51, 26.12], [-5.59, 0.51, 26.13], [-7.43, 4.77, 25.44], [-10.24, 2.26, 25.44], [-6.46, 3.02, 24.75], [-9.28, 4.02, 24.75], [-10.14, 1.5, 23.47], [-7.3, 0.52, 23.47], [-9.13, 4.8, 22.78], [-6.31, 2.28, 22.8], [-8.19, 3.02, 22.19], [-5.37, 4.03, 22.07], [-6.27, 1.51, 20.86], [-9.04, 0.55, 20.8], [-10.86, 4.69, 20.17], [-8.1, 2.36, 20.24], [-9.86, 3.06, 19.42], [-7.09, 3.94, 19.52]], "relaxed_positions_A": [[-7.48, 3.91, 7.18], [-5.61, 2.55, 8.09], [-7.48, 0.89, 8.45], [-5.61, 3.47, 10.37], [-7.48, 0.02, 11.0], [-5.61, 1.56, 11.73], [-7.51, 4.0, 13.43], [-5.6, 2.54, 14.1], [-7.49, 0.87, 14.84], [-5.61, 3.3, 16.47], [-7.48, 4.69, 16.99], [-5.59, 0.91, 18.36], [-3.75, 3.91, 7.18], [-1.88, 2.55, 8.09], [-3.74, 0.89, 8.45], [-1.87, 3.47, 10.37], [-3.74, 0.02, 11.0], [-1.87, 1.56, 11.73], [-3.73, 4.14, 13.42], [-1.89, 2.52, 14.1], [-3.76, 1.0, 14.85], [-1.89, 3.37, 16.46], [-3.78, 4.72, 17.09], [-2.05, 1.18, 18.15], [-0.01, 3.91, 7.18], [-9.35, 2.55, 8.09], [-0.01, 0.89, 8.45], [-9.35, 3.47, 10.37], [-0.01, 0.02, 11.0], [-9.35, 1.56, 11.73], [-11.19, 4.0, 13.45], [-9.36, 2.41, 14.09], [-0.01, 0.86, 14.87], [-9.35, 3.11, 16.6], [-11.22, 4.66, 17.1], [-9.36, 1.01, 17.91], [-5.02, 1.56, 31.24], [-2.22, 0.49, 31.24], [-4.1, 4.77, 30.84], [-1.29, 2.28, 30.83], [-3.05, 3.07, 30.1], [-0.25, 3.99, 30.1], [-1.1, 1.55, 28.77], [-3.9, 0.5, 28.78], [-0.14, 4.79, 28.12], [-2.95, 2.27, 28.12], [-4.76, 3.04, 27.43], [-1.96, 4.02, 27.42], [-2.81, 1.52, 26.14], [-11.2, 0.53, 26.15], [-1.83, 4.78, 25.46], [-4.64, 2.28, 25.46], [-0.86, 3.04, 24.77], [-3.67, 4.03, 24.77], [-4.48, 1.52, 23.48], [-1.7, 0.51, 23.47], [-3.53, 4.75, 22.79], [-0.77, 2.26, 22.8], [-2.54, 3.04, 22.01], [-10.94, 3.99, 22.14], [-0.55, 1.5, 20.82], [-3.4, 0.55, 20.84], [-5.15, 4.73, 20.05], [-2.33, 2.23, 19.93], [-4.2, 3.02, 19.36], [-1.44, 4.1, 19.48], [-10.62, 1.56, 31.24], [-7.82, 0.49, 31.24], [-9.7, 4.77, 30.84], [-6.9, 2.28, 30.83], [-8.66, 3.07, 30.1], [-5.86, 3.99, 30.1], [-6.71, 1.55, 28.77], [-9.51, 0.5, 28.78], [-5.75, 4.79, 28.12], [-8.55, 2.27, 28.12], [-10.37, 3.04, 27.43], [-7.56, 4.02, 27.42], [-8.41, 1.52, 26.14], [-5.6, 0.53, 26.15], [-7.44, 4.78, 25.46], [-10.24, 2.28, 25.46], [-6.46, 3.04, 24.77], [-9.28, 4.03, 24.77], [-10.14, 1.5, 23.49], [-7.29, 0.54, 23.49], [-9.12, 4.83, 22.8], [-6.31, 2.28, 22.82], [-8.17, 3.05, 22.2], [-5.34, 4.01, 22.07], [-6.24, 1.51, 20.87], [-9.04, 0.58, 20.79], [-10.84, 4.67, 20.2], [-8.07, 2.38, 20.25], [-9.81, 3.08, 19.38], [-7.05, 3.96, 19.53]], "largest_force_eV_per_A": 0.016}, "run_times": ["structure search with the learned potential PET-MAD and D3 (96 atoms): 144 s on 16 vCPUs (Intel Xeon).", "r²SCAN+rVV10 relaxation of a slab in our DFT code, 3 runs (36 to 96 atoms): 57 to 309 s each on 16 vCPUs (Intel Xeon).", "r²SCAN+rVV10 single point of a slab in our DFT code, 3 runs (36 to 96 atoms): 68 to 471 s each on 16 vCPUs (Intel Xeon)."]}